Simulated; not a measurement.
{"material": "Ru(0001) on LaInO₃(100) (orthorhombic perovskite structure)", "family": "metal films on oxides and halides", "design": {"metal": "Ru(0001)", "substrate": "LaInO3(100)"}, "interface": "Ru(0001) on LaInO₃(100) (orthorhombic perovskite structure)", "metal_structure": "hcp", "model": "A clean film on a clean face, at 0 K. It is strained to a common cell with at least six of its atoms to a layer, and never to a smaller one or a multiple of that, even where the two lattices match, so it usually meets the face at many different sites. The work of adhesion is the work to part them, or twice the metal's surface energy if that is less. The contact angle follows from it by the Young–Dupré equation.", "method": "r²SCAN+rVV10 with PAW at 450 eV, in the DFT code. The learned potential PET-MAD searched for the face's reconstruction and the film's placing, and DFT relaxed the lowest that it found, with the ceramic's lower half held and the film's outer layers rigid. There is no dipole correction. Each material's crystal and surface energy, and an insulator's band edges, were calculated once beforehand, and aren't among this design's timed runs.", "check_against_measurements": {"summary": "The work of adhesion was compared with published wetting, mostly read at second hand (Harding 1970, Ogino 1973, Li 1992, Gladkikh 2015, and others). Nearly all is of liquid drops, whose works were divided by 0.78, the median ratio of the liquids' measured tensions to the calculated surface energies. On 46 pairs, changes were 0.73 J/m² off, against 0.84 for predicting none, but changes of substrate alone were no better than predicting none, and Fe, Co and Ni on silica came out about 1 J/m² too low. So the least change is supported only for a change of metal. A single contact angle, fitted to all pairs, does better, at 0.60. Pairs that reacted in the laboratory were left out, though some are allowed here, such as Ti on MgO. The angle was not scored, and the height and the barrier are unchecked. Three pairs that were found later, on Y₂O₃ and BaTiO₃, were missed by 0.4 to 0.6 J/m², and leave those figures nearly as they are. Only 16 of the listed crystals were compared, so the rest are unchecked, as are films of Sb, Bi and compounds.", "properties": {"work of adhesion": {"bar": "missed, with an error in a change of 0.73 J/m² where at most 0.45 was allowed, and 73% of signs right where 80% were needed", "least_change_taken_as_resolved": "0.8 J/m²"}}, "failed": {"a work of adhesion's change between two substrates": "an error in a change of 0.68 J/m², against a bar of 0.45 and 0.60 for predicting no change"}}, "work_of_adhesion_J_per_m2": 2.02, "work_to_part_J_per_m2": 2.02, "work_to_part_before_sides_relax_J_per_m2": 3.02, "work_to_part_by_PET_MAD_J_per_m2": 1.4, "given_back_as_sides_relax_J_per_m2": {"film": 0.08, "ceramic": 0.92}, "contact_angle_degrees": 112, "metal_surface_energy_J_per_m2": 3.24, "ceramic_surface_energy_mean_of_both_faces_J_per_m2": 1.37, "first_layer_above_highest_ceramic_atom_angstrom": 1.48, "first_layer_to_nearest_ceramic_atom": {"Ru–O": {"least_angstrom": 2.01, "mean_angstrom": 2.52, "film_atoms": 15, "film_atoms_near_the_least": 9, "near_means_within_angstrom": 0.35}, "Ru–La": {"least_angstrom": 3.04, "mean_angstrom": 3.64, "film_atoms": 15, "film_atoms_near_the_least": 3, "near_means_within_angstrom": 0.35}, "Ru–In": {"least_angstrom": 2.76, "mean_angstrom": 3.26, "film_atoms": 15, "film_atoms_near_the_least": 7, "near_means_within_angstrom": 0.35}}, "in_the_top_angstrom_of_a_cell_of_the_bare_face": "3 O, 1 La and 2 In", "area_angstrom2": 94.0, "film_principal_strains": [0.0612, -0.0617], "angle_as_laid_between_film_shortest_in_plane_bond_and_face_shortest_repeat_degrees": 25.6, "k_mesh": [3, 2, 1], "electron_barrier_with_HSE06_edges_eV": 1.48, "ceramic_HSE06_gap_on_its_mesh_eV": 4.39, "barrier_range_over_the_middle_atoms_eV": 0.61, "barrier_definition": "The bulk's HSE06 conduction edge, lined up on the electrostatic potential at the slab's middle atoms, less the slab's r²SCAN+rVV10 Fermi level. The range is the span of those atoms' line-ups. That span is between single sites of a thin, relaxed slab, and isn't the mean's error. In 173 test designs the innermost atoms alone moved the mean by at most about 0.25 eV.", "bulk_HSE06_and_r2SCAN_edges_seconds_on_16_CPUs": 162, "crystals": ["LaInO₃ is indexed in Pnma, with a = 5.934 Å, b = 8.219 Å, c = 5.718 Å, as DFT relaxed it. It started from the Crystallography Open Database's entry 2013696, which PET-MAD relaxed first."], "structure_relaxed_by_PET_MAD": {"cell_angstrom": [[-8.219, 0.0, 0.0], [0.0, -11.435, 0.0], [0.0, 0.0, 29.97]], "elements": ["O", "O", "O", "O", "La", "La", "O", "O", "In", "In", "In", "In", "O", "O", "La", "La", "O", "O", "O", "O", "O", "O", "O", "O", "La", "La", "O", "O", "In", "In", "In", "In", "O", "O", "La", "La", "O", "O", "O", "O", "O", "O", "O", "O", "La", "La", "O", "O", "In", "In", "In", "In", "O", "O", "La", "La", "O", "O", "O", "O", "O", "O", "O", "O", "La", "La", "O", "O", "In", "In", "In", "In", "O", "O", "La", "La", "O", "O", "O", "O", "Ru", "Ru", "Ru", "Ru", "Ru", "Ru", "Ru", "Ru", "Ru", "Ru", "Ru", "Ru", "Ru", "Ru", "Ru", "Ru", "Ru", "Ru", "Ru", "Ru", "Ru", "Ru", "Ru", "Ru", "Ru", "Ru", "Ru", "Ru", "Ru", "Ru", "Ru", "Ru", "Ru", "Ru", "Ru", "Ru", "Ru", "Ru", "Ru", "Ru", "Ru", "Ru", "Ru", "Ru", "Ru", "Ru", "Ru", "Ru", "Ru", "Ru", "Ru", "Ru", "Ru", "Ru", "Ru", "Ru", "Ru", "Ru", "Ru", "Ru"], "positions_angstrom": [[-4.254, -3.768, 5.5], [-4.254, -9.486, 5.5], [-8.079, -3.768, 5.5], [-8.079, -9.486, 5.5], [-2.056, -2.99, 6.146], [-2.056, -8.707, 6.146], [-6.166, -0.647, 6.036], [-6.166, -6.365, 6.036], [-8.105, -5.63, 6.436], [-8.105, -11.347, 6.436], [-4.227, -5.63, 6.436], [-4.227, -11.347, 6.436], [-2.057, -5.319, 6.503], [-2.057, -11.037, 6.503], [-6.167, -2.917, 6.546], [-6.167, -8.635, 6.546], [-3.632, -1.688, 7.494], [-3.632, -7.406, 7.494], [-0.48, -1.688, 7.493], [-0.48, -7.405, 7.493], [-4.57, -4.656, 8.282], [-4.57, -10.374, 8.282], [-7.757, -4.654, 8.28], [-7.757, -10.372, 8.28], [-2.056, -0.124, 8.975], [-2.056, -5.841, 8.975], [-6.165, -2.184, 9.017], [-6.165, -7.902, 9.017], [-8.184, -2.834, 9.302], [-8.184, -8.552, 9.302], [-4.146, -2.834, 9.303], [-4.146, -8.552, 9.303], [-2.055, -3.458, 9.425], [-2.055, -9.176, 9.425], [-6.165, -5.626, 9.75], [-6.165, -11.344, 9.75], [-3.622, -1.119, 10.513], [-3.622, -6.837, 10.513], [-0.487, -1.119, 10.513], [-0.487, -6.837, 10.513], [-4.573, -3.93, 11.139], [-4.588, -9.693, 11.13], [-7.766, -3.936, 11.132], [-7.758, -9.695, 11.131], [-2.059, -2.725, 11.999], [-2.048, -8.459, 11.933], [-6.166, -0.562, 12.274], [-6.158, -6.291, 12.144], [-0.029, -5.693, 12.284], [-0.048, -11.431, 12.31], [-4.079, -5.688, 12.29], [-4.082, -11.416, 12.328], [-2.056, -5.016, 12.51], [-2.065, -10.771, 12.575], [-6.186, -2.976, 12.666], [-6.173, -8.637, 12.603], [-3.558, -1.639, 13.728], [-3.61, -7.462, 13.457], [-0.551, -1.705, 13.602], [-0.47, -7.477, 13.434], [-4.589, -4.462, 14.015], [-4.503, -10.228, 14.12], [-7.753, -4.479, 14.015], [-7.871, -10.245, 14.104], [-2.069, 0.044, 14.966], [-2.018, -5.883, 14.857], [-6.189, -2.282, 14.958], [-6.153, -7.998, 14.869], [-0.014, -2.911, 15.481], [0.058, -8.552, 15.434], [-4.103, -2.956, 15.48], [-4.124, -8.516, 15.411], [-2.04, -3.695, 15.767], [-2.018, -8.97, 15.729], [-6.174, -5.701, 15.336], [-6.221, -0.033, 15.222], [-3.957, -0.172, 16.675], [-3.874, -6.44, 16.099], [-0.292, -0.757, 16.299], [-0.155, -6.479, 16.051], [-9.237, -13.179, 18.104], [-10.429, -15.435, 17.963], [-8.637, -6.372, 18.039], [-9.92, -8.654, 17.979], [-10.965, -10.883, 18.177], [-12.064, -13.207, 17.987], [-13.216, -15.478, 18.085], [-11.538, -6.324, 18.054], [-12.638, -8.597, 18.169], [-13.623, -10.921, 18.121], [-14.745, -13.241, 18.155], [-7.687, -15.448, 18.074], [-14.161, -6.388, 18.246], [-15.283, -8.652, 18.081], [-8.186, -10.912, 18.007], [-9.534, -11.655, 20.17], [-10.639, -13.959, 20.122], [-9.063, -16.222, 20.118], [-10.053, -7.1, 20.1], [-11.19, -9.346, 20.199], [-12.293, -11.67, 20.244], [-13.336, -13.968, 20.164], [-11.759, -16.206, 20.127], [-12.767, -7.099, 20.234], [-13.96, -9.362, 20.226], [-15.058, -11.63, 20.159], [-7.917, -13.955, 20.198], [-14.542, -16.196, 20.23], [-15.586, -7.09, 20.202], [-8.476, -9.356, 20.117], [-9.333, -13.178, 22.342], [-10.429, -15.465, 22.342], [-8.785, -6.317, 22.342], [-9.881, -8.604, 22.342], [-10.977, -10.891, 22.342], [-12.073, -13.178, 22.342], [-13.169, -15.465, 22.342], [-11.525, -6.317, 22.342], [-12.621, -8.604, 22.342], [-13.717, -10.891, 22.342], [-14.813, -13.178, 22.342], [-7.689, -15.465, 22.342], [-14.265, -6.317, 22.342], [-15.361, -8.604, 22.342], [-8.237, -10.891, 22.342], [-9.516, -11.653, 24.47], [-10.612, -13.94, 24.47], [-8.968, -16.227, 24.47], [-10.064, -7.079, 24.47], [-11.16, -9.366, 24.47], [-12.256, -11.653, 24.47], [-13.352, -13.94, 24.47], [-11.708, -16.227, 24.47], [-12.804, -7.079, 24.47], [-13.899, -9.366, 24.47], [-14.995, -11.653, 24.47], [-7.872, -13.94, 24.47], [-14.447, -16.227, 24.47], [-15.543, -7.079, 24.47], [-8.42, -9.366, 24.47]]}, "structure_relaxed_by_DFT": {"cell_angstrom": [[-8.219, 0.0, 0.0], [0.0, -11.435, 0.0], [0.0, 0.0, 29.97]], "elements": ["O", "O", "O", "O", "La", "La", "O", "O", "In", "In", "In", "In", "O", "O", "La", "La", "O", "O", "O", "O", "O", "O", "O", "O", "La", "La", "O", "O", "In", "In", "In", "In", "O", "O", "La", "La", "O", "O", "O", "O", "O", "O", "O", "O", "La", "La", "O", "O", "In", "In", "In", "In", "O", "O", "La", "La", "O", "O", "O", "O", "O", "O", "O", "O", "La", "La", "O", "O", "In", "In", "In", "In", "O", "O", "La", "La", "O", "O", "O", "O", "Ru", "Ru", "Ru", "Ru", "Ru", "Ru", "Ru", "Ru", "Ru", "Ru", "Ru", "Ru", "Ru", "Ru", "Ru", "Ru", "Ru", "Ru", "Ru", "Ru", "Ru", "Ru", "Ru", "Ru", "Ru", "Ru", "Ru", "Ru", "Ru", "Ru", "Ru", "Ru", "Ru", "Ru", "Ru", "Ru", "Ru", "Ru", "Ru", "Ru", "Ru", "Ru", "Ru", "Ru", "Ru", "Ru", "Ru", "Ru", "Ru", "Ru", "Ru", "Ru", "Ru", "Ru", "Ru", "Ru", "Ru", "Ru", "Ru", "Ru"], "positions_angstrom": [[-4.254, -3.768, 5.5], [-4.254, -9.486, 5.5], [-8.079, -3.768, 5.5], [-8.079, -9.486, 5.5], [-2.056, -2.99, 6.146], [-2.056, -8.707, 6.146], [-6.166, -0.647, 6.036], [-6.166, -6.365, 6.036], [-8.105, -5.63, 6.436], [-8.105, -11.347, 6.436], [-4.227, -5.63, 6.436], [-4.227, -11.347, 6.436], [-2.057, -5.319, 6.503], [-2.057, -11.037, 6.503], [-6.167, -2.917, 6.546], [-6.167, -8.635, 6.546], [-3.632, -1.688, 7.494], [-3.632, -7.406, 7.494], [-0.48, -1.688, 7.493], [-0.48, -7.405, 7.493], [-4.57, -4.656, 8.282], [-4.57, -10.374, 8.282], [-7.757, -4.654, 8.28], [-7.757, -10.372, 8.28], [-2.056, -0.124, 8.975], [-2.056, -5.841, 8.975], [-6.165, -2.184, 9.017], [-6.165, -7.902, 9.017], [-8.184, -2.834, 9.302], [-8.184, -8.552, 9.302], [-4.146, -2.834, 9.303], [-4.146, -8.552, 9.303], [-2.055, -3.458, 9.425], [-2.055, -9.176, 9.425], [-6.165, -5.626, 9.75], [-6.165, -11.344, 9.75], [-3.622, -1.119, 10.513], [-3.622, -6.837, 10.513], [-0.487, -1.119, 10.513], [-0.487, -6.837, 10.513], [-4.582, -3.93, 11.128], [-4.583, -9.689, 11.116], [-7.769, -3.94, 11.119], [-7.757, -9.692, 11.12], [-2.055, -2.723, 12.009], [-2.055, -8.454, 11.949], [-6.167, -0.552, 12.243], [-6.164, -6.272, 12.153], [-0.047, -5.689, 12.278], [-0.052, -11.422, 12.299], [-4.077, -5.681, 12.282], [-4.076, -11.413, 12.314], [-2.064, -5.005, 12.519], [-2.064, -10.759, 12.55], [-6.194, -2.95, 12.635], [-6.169, -8.63, 12.577], [-3.556, -1.63, 13.696], [-3.612, -7.434, 13.472], [-0.535, -1.691, 13.586], [-0.493, -7.449, 13.442], [-4.586, -4.447, 13.993], [-4.513, -10.205, 14.066], [-7.76, -4.446, 13.971], [-7.883, -10.234, 14.079], [-2.055, 0.035, 14.942], [-2.065, -5.88, 14.874], [-6.17, -2.266, 14.954], [-6.165, -7.991, 14.831], [-0.007, -2.922, 15.473], [0.055, -8.538, 15.429], [-4.106, -2.935, 15.446], [-4.142, -8.528, 15.418], [-2.055, -3.651, 15.711], [-2.02, -8.987, 15.72], [-6.204, -5.696, 15.224], [-6.214, -0.005, 15.172], [-3.98, -0.237, 16.58], [-3.953, -6.422, 16.147], [-0.266, -0.757, 16.298], [-0.169, -6.447, 16.044], [-9.203, -13.187, 18.094], [-10.434, -15.419, 17.955], [-8.643, -6.385, 18.04], [-9.897, -8.663, 17.988], [-11.017, -10.896, 18.13], [-12.024, -13.223, 17.978], [-13.192, -15.469, 18.054], [-11.522, -6.339, 18.07], [-12.602, -8.648, 18.16], [-13.621, -10.943, 18.076], [-14.732, -13.262, 18.118], [-7.683, -15.458, 18.042], [-14.132, -6.427, 18.162], [-15.278, -8.672, 18.059], [-8.25, -10.9, 18.002], [-9.559, -11.646, 20.137], [-10.625, -13.962, 20.098], [-9.03, -16.237, 20.089], [-10.063, -7.104, 20.095], [-11.154, -9.385, 20.163], [-12.296, -11.672, 20.203], [-13.328, -13.985, 20.122], [-11.742, -16.222, 20.104], [-12.782, -7.099, 20.187], [-13.948, -9.377, 20.175], [-15.057, -11.646, 20.118], [-7.877, -13.993, 20.153], [-14.505, -16.229, 20.152], [-15.561, -7.107, 20.131], [-8.445, -9.368, 20.108], [-9.318, -13.197, 22.263], [-10.414, -15.484, 22.263], [-8.77, -6.336, 22.263], [-9.866, -8.623, 22.263], [-10.962, -10.91, 22.263], [-12.057, -13.197, 22.263], [-13.153, -15.484, 22.263], [-11.51, -6.336, 22.263], [-12.605, -8.623, 22.263], [-13.701, -10.91, 22.263], [-14.797, -13.197, 22.263], [-7.674, -15.484, 22.263], [-14.249, -6.336, 22.263], [-15.345, -8.623, 22.263], [-8.222, -10.91, 22.263], [-9.5, -11.672, 24.391], [-10.596, -13.96, 24.391], [-8.952, -16.247, 24.391], [-10.048, -7.098, 24.391], [-11.144, -9.385, 24.391], [-12.24, -11.672, 24.391], [-13.336, -13.96, 24.391], [-11.692, -16.247, 24.391], [-12.788, -7.098, 24.391], [-13.884, -9.385, 24.391], [-14.98, -11.672, 24.391], [-7.857, -13.96, 24.391], [-14.432, -16.247, 24.391], [-15.528, -7.098, 24.391], [-8.404, -9.385, 24.391]]}, "notes_on_the_results": {"warnings": ["The ceramic's top, from which the height is taken, is at its highest O, and 0.44 Å above the bare face's. Of the atoms in its outer 1 Å, 4 of 6 O have risen by 0.11 to 0.44 Å, 4 of 4 In have risen by 0.21 to 0.27 Å and 2 of 2 La have sunk by 0.27 to 0.32 Å. The rest have kept their heights within 0.1 Å."]}, "run_times": ["search of a film's placings with PET-MAD (140 atoms): 203 s on 16 vCPUs (AMD EPYC).", "r²SCAN+rVV10 relaxation of a slab, 5 runs (60 to 140 atoms): 33 to 1,523 s each on 16 vCPUs (AMD EPYC, Intel Xeon).", "r²SCAN+rVV10 levels of a slab (140 atoms): 159 s on 16 vCPUs (Intel Xeon)."]}